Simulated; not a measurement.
{"formula": "SrAgBrCl2", "space_group": "P2_1/m", "property": "spin–orbit splittings at the band edges", "method": {"name": "r²SCAN with spin–orbit coupling", "program": "dft", "known_error": "In our tests on 11 semiconductors with no atom heavier than tellurium, r²SCAN's split-off energies were typically 5% under the measured ones (in Carrier and Wei, arXiv:cond-mat/0403409), while its gaps are usually too narrow, and its spin splittings have had only one test against measurement (Sakano et al., arXiv:1205.3005)."}, "notes": ["The bands, and so the gap, were made self-consistent with spin–orbit coupling, with no atom moved.", "The crystal has an inversion, which with time reversal keeps every level twofold, so no band's spins are split.", "Coordinates of k are in the reciprocal axes of the conventional cell.", "The remaining notes are on the crystal's structure and ground state.", "r²SCAN+rVV10 puts Cu's and Ag's filled d levels too high, so such a compound's gap is typically 1 to 2 eV too narrow, and can close."], "values": {"r²SCAN_gap_without_the_coupling_eV": 3.28, "r²SCAN_gap_with_the_coupling_eV": 3.22, "valence_top_at": "near k = (0.5, 0.08, −0.5)", "conduction_bottom_at": "Γ", "valence_spin_splitting_meV": 0, "valence_spin_splitting_coefficient_α_eV_Å": 0, "conduction_spin_splitting_meV": 0, "conduction_spin_splitting_coefficient_α_eV_Å": 0}, "structure": {"cell": {"a": 7.666, "b": 4.609, "c": 8.326, "beta": 90.46}, "sites": [["Ag", "2e", 0.1601, 0.25, 0.4571], ["Sr", "2e", 0.7263, 0.25, 0.0854], ["Br", "2e", 0.1304, 0.25, 0.134], ["Cl", "2e", 0.4744, 0.25, 0.8198], ["Cl", "2e", 0.777, 0.25, 0.437]], "relaxed_in": "r²SCAN+rVV10", "starting_structure": "a calculated one from the Alexandria database"}, "ground_state": {"method": "r²SCAN+rVV10", "program": "dft", "energy_above_hull_meV_per_atom": 119, "magnetic_order": "none"}, "notes_on_the_results": {"notes": ["Without the coupling, neither edge is a threefold level that lies clear of the other bands, so no split-off energy is given."]}, "run_times": {"this_property": ["r²SCAN single point, 2 runs (10 atoms): 11 s (36 k-points) and 20 s (144 k-points) on 4 vCPUs (Intel Xeon).", "r²SCAN single point with band energies (10 atoms, 36 k-points, bands at 80 k-points): 7 s on 16 vCPUs (Intel Xeon).", "r²SCAN single point with band energies (10 atoms, 36 k-points, bands at 32 k-points): 14 s on 4 vCPUs (Intel Xeon).", "r²SCAN+SOC single point with band energies (10 atoms, 36 k-points, with a search for the band edges over many further k-points): 13 s on 16 vCPUs (Intel Xeon).", "Together these used 8.3 vCPU-minutes."]}}